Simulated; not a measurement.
{"formula": "Sr7GeN6", "space_group": "Pbcn", "property": "Bader charges", "method": {"name": "r²SCAN, with Bader's analysis of the density", "program": "our DFT code", "known_error": "In our tests on over 100 crystals, our DFT code's and VASP's mean charges of an element differed by 0.01 e in the median, and by about 0.3 e at most, in perchlorates, where our DFT code's match a calculation with all the electrons."}, "notes": ["Sites are numbered by element in the order of the structure's list, and are given only where an element's atoms differ by 0.05 e or more.", "A Bader charge is not an oxidation state: in a salt it's usually smaller, and in an alloy it also counts how the atoms share the space.", "Our own script averages the atoms' charges, and gives any maximum of the density on a bond between two like atoms of a non-metal or metalloid to those atoms.", "The remaining notes are on the crystal's structure and ground state.", "The gap in r²SCAN is typically 20 to 30% too narrow, by our tests."], "structure": {"cell": {"a": 11.555, "b": 6.565, "c": 13.832}, "sites": [["Sr", "4c", 0, 0.0624, 0.25], ["Sr", "8d", 0.0383, 0.2367, 0.5211], ["Sr", "8d", 0.205, 0.3914, 0.1228], ["Sr", "8d", 0.2253, 0.3555, 0.8741], ["Ge", "4c", 0, 0.5725, 0.25], ["N", "8d", 0.0448, 0.4043, 0.3559], ["N", "8d", 0.1264, 0.2572, 0.7091], ["N", "8d", 0.1661, 0.0945, 0.9975]], "relaxed_in": "r²SCAN", "starting_structure": "a measured one from the Crystallography Open Database"}, "values": {"mean_charges_e": {"Sr": 1.39, "Ge": 1.76, "N": -1.91}, "charges_of_unlike_sites_e": {"N1": -1.87, "N2": -1.88, "N3": -1.99}, "mean_basin_volumes_Å3": {"Sr": 18.8, "Ge": 9.9, "N": 20.2}}, "ground_state": {"method": "r²SCAN", "program": "our DFT code", "energy_above_hull_meV_per_atom": 0, "magnetic_order": "none"}, "run_times": {"this_property": ["Our DFT code, r²SCAN single point with Bader charges (56 atoms, 40 k-points): 40 s on 16 vCPUs (AMD EPYC)."]}}